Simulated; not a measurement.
{"formula": "Fe3Cr2P6TeO24", "space_group": "R3", "property": "band gap", "method": {"name": "HSE06, without phonons or spin–orbit coupling, but for the values that name the coupling", "program": "dft", "known_error": "In our tests on 44 magnetic insulators of 3d metals, HSE06 missed the measured gap, mostly an edge of absorption, by 0.7 eV on average, and was usually too wide."}, "notes": ["The least direct gap is taken within one spin.", "That is with the moments along c, and is only an estimate, since a magnet's band edges may be other states in the two methods.", "Coordinates of k are in the reciprocal axes of the conventional cell.", "The remaining notes are on the crystal's structure and ground state.", "r²SCAN+U can choose the wrong magnetic order, or give one to a crystal that really has none."], "caution": "The crystal's structure or ground state is in some doubt; see the notes after the results.", "values": {"band_gap_eV": 1.43, "gap_type": "between opposite spins", "valence_top_at": "zone-boundary point k = (0.5, 0, 0.5)", "conduction_bottom_at": "zone-boundary point k = (0, 0.5, 1)", "least_direct_gap_eV": 2.63, "least_direct_gap_at": "zone-boundary point k = (0.5, 0, 0.5)", "band_gap_with_spin_orbit_eV": 1.43, "sizes_of_the_largest_moments_within_atomic_spheres_μB": {"Fe": 4.04, "Cr": 2.54}}, "structure": {"cell": {"a": 8.697, "c": 19.489}, "sites": [["Fe", "3a", 0, 0, 0], ["Fe", "3a", 0, 0, 0.2022], ["Fe", "3a", 0, 0, 0.5069], ["Cr", "3a", 0, 0, 0.3544], ["Cr", "3a", 0, 0, 0.8559], ["P", "9b", 0.0059, 0.6976, 0.0991], ["P", "9b", 0.0223, 0.3494, 0.2744], ["Te", "3a", 0, 0, 0.6999], ["O", "9b", -0.0119, 0.1566, 0.2801], ["O", "9b", 0.0032, 0.2488, 0.6802], ["O", "9b", 0.0072, 0.8363, 0.7788], ["O", "9b", 0.0072, 0.8024, 0.161], ["O", "9b", 0.1086, 0.6619, 0.6989], ["O", "9b", 0.1646, 0.4604, 0.2225], ["O", "9b", 0.1601, 0.4853, 0.5858], ["O", "9b", 0.1623, 0.6589, 0.0963]], "relaxed_in": "r²SCAN+U (U = 2.5 eV on Fe and 1 eV on Cr)", "starting_structure": "a calculated one from the Materials Project"}, "ground_state": {"method": "r²SCAN+U", "program": "dft", "energy_above_hull_meV_per_atom": 87, "band_gap_eV": 0.77, "band_gap_with_spin_orbit_eV": 0.77, "magnetic_order": "ferrimagnetic", "kind_of_order_is_decided_in_this_method": false}, "notes_on_the_results": {"notes": ["The valence top is in the spin of the negative moments, and the conduction bottom in the other.", "Spin–orbit coupling doesn't change the gap in r²SCAN+U on this structure, and so is taken not to change HSE06's.", "The remaining notes are on the crystal's structure and ground state.", "The crystal's relaxation moved far from the starting structure.", "The magnetic order is undecided, since the lowest states are too close to rank with confidence."]}, "run_times": {"this_property": ["HSE06 single point with band energies (36 atoms, 3×3×3 k-mesh, bands at 4 k-points, spin-polarised): 2.2 min on 16 vCPUs (AMD EPYC)."]}}